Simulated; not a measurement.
{"formula": "SiP2", "space_group": "Pnma", "property": "band gap", "method": {"name": "HSE06, without phonons or spin–orbit coupling, but for the values that name the coupling", "program": "dft", "known_error": "In our tests on 150 semiconductors to which it gave 1 to 4 eV, HSE06 missed the measured gap by 0.3 eV on average, and was up to about 1 eV too narrow in ionic ones."}, "notes": ["HSE06's band edges were sought on its k-mesh, at points where the ground state's bands lie at or near their edges, and where its own levels pointed to a narrower gap. So a place that symmetry doesn't fix is usually taken from those bands, and is only rough.", "Coordinates of k are in the reciprocal axes of the conventional cell."], "values": {"band_gap_eV": 2.01, "gap_type": "indirect, but nearly direct", "valence_top_at": "Γ", "conduction_bottom_at": "zone-boundary point k = (0.5, 0, 0)", "least_direct_gap_eV": 2.02, "least_direct_gap_at": "near k = (0.39, 0, 0)", "band_gap_with_spin_orbit_eV": 2.0}, "measured": ["Measured: optical gap 2.06 eV (5.5 K, A-exciton photoluminescence).", "Measured: smallest direct gap 2.26 eV (orthorhombic layered, polarisation-resolved reflectance contrast)."], "structure": {"cell": {"a": 10.166, "b": 3.435, "c": 14.132}, "sites": [["Si", "4c", 0.1234, 0.25, 0.1557], ["Si", "4c", 0.1603, 0.25, 0.7692], ["P", "4c", 0.0062, 0.25, 0.884], ["P", "4c", 0.0903, 0.25, 0.6125], ["P", "4c", 0.2051, 0.25, 0.3041], ["P", "4c", 0.2935, 0.25, 0.0514]], "relaxed_in": "r²SCAN+rVV10", "starting_structure": "a calculated one from the Materials Cloud three-dimensional crystals database, as copied in the data set Massive Atomic Diversity"}, "ground_state": {"method": "r²SCAN+rVV10", "program": "dft", "energy_above_hull_meV_per_atom": 18, "band_gap_eV": 1.51, "magnetic_order": "none"}, "notes_on_the_results": {"notes": ["The gap with spin–orbit coupling is HSE06's, less the 0.01 eV that the coupling takes from the gap in r²SCAN on this structure.", "The remaining notes are on the crystal's structure and ground state.", "The crystal lies 18 meV per atom above another structure of this formula, a measured one (COD 8104412) in space group Pa-3, whose strongest bonds, judged by their lengths, form a three-dimensional network."]}, "run_times": {"this_property": ["HSE06 single point with band energies (24 atoms, 24 k-points, bands at 6 k-points): 21 s on 32 vCPUs (AMD EPYC).", "r²SCAN single point (24 atoms, 20 k-points): 10 s on 4 vCPUs (AMD EPYC).", "r²SCAN single point (24 atoms, 84 k-points): 7 s on 16 vCPUs (AMD EPYC).", "r²SCAN single point with band energies, 3 runs (24 atoms, 20 k-points): from 6 s (bands at 17 k-points) to 8 s (bands at 20 k-points) on 16 vCPUs (AMD EPYC), summing to 22 s.", "r²SCAN single point with band energies (24 atoms, 20 k-points, bands at 4 k-points): 13 s on 4 vCPUs (AMD EPYC).", "r²SCAN+SOC single point with band energies (24 atoms, 20 k-points, with a search for the band edges over many further k-points): 19 s on 16 vCPUs (AMD EPYC).", "Together these used 26 vCPU-minutes.", "Of these, the runs added for a study of the band edges with spin–orbit coupling (methods run: r²SCAN, r²SCAN+SOC) used 14 vCPU-minutes.", "A calculation may also rest on runs that weren't added for it."]}}